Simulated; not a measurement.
{"material": "amorphous SiO₂/largely crystalline HfO₂ with an oxide layer of 75% Sr and 25% Eu", "family": "dipole layers between amorphous silica and largely crystalline hafnia", "design": {"dopant": "Eu", "codopant": "Sr", "share": 75}, "added_cations_1e14_per_cm2": {"Eu": 1.81, "Sr": 5.44}, "method": "Learned potentials made this structure. NEP89 quenched the two films, and PET-MAD relaxed them, and then, with every mass set to 25 u, melted the middle of the stack at 5000 K, held it at 3200 K for 4.5 ps, cooled it to 1400 K in 9 ps and then to 100 K, and relaxed it. r²SCAN in VASP at 420 eV (PAW, Γ point, dipole correction) then relaxed it for up to 12 steps, towards 0.12 eV/Å. Atoms tagged 0 stayed where the potentials put them, and those tagged 2 moved as one body. A threshold shift is the vacuum step of a blank, which is the same stack with a layer of HfO₂, less this stack's. The learned potential is poor for open 4f shells, so it melted Y in place of Eu, and only the DFT relaxation tells the two apart. There Eu is trivalent, with its 4f electrons held in the core, so their levels are left out of the gap. Our DFT code has no PAW file of Eu, Gd or Yb with 4f in the core, so VASP calculated these cells. The undoped ones are our DFT code's.", "check_against_measurements": "This method missed its check: for six elements, differences between mean shifts were 0.32 V off, where 0.25 was allowed and predicting no change gives 0.44. That supports a large change's direction, and not its size. The other quantities are unchecked. No measured shift was compared for Eu. Measured with Sr alone, in other stacks: the most negative of five caps of unknown dose (Kirsch et al., Applied Physics Letters, 2008), whose shifts were 0.25 to 0.6 V in size (Sivasubramani et al., VLSI Symposium 2007).", "limits": "There is no silicon channel, gate metal or fixed charge, and the layer was put at the interface by hand. The potentials have no explicit long-range electrostatics. PET-MAD's energies favour large dipoles more than r²SCAN's do, so it probably exaggerates differences between layers. The slab's free faces can set its gap. The melt's height is fixed by an assumed volume for each oxide, which the added thickness mostly repeats.", "note": "This is one small glass. Its step scatters from glass to glass by 0.6 to 1.2 V, depending on the layer, so only the mean of many is a prediction. A state's shares are of its weight inside VASP's PAW spheres, and another division would give other shares.", "zero_of_the_shifts": "The blank only adds HfO₂ to HfO₂, which should shift nothing, yet its vacuum step lies 0.26 ± 0.05 V from that of the stack with no layer, for an unknown cause. So the zero of these shifts is unsure by about that much, and those from the blank were mostly more negative than the measured ones.", "threshold_shift_of_all_cells_V": {"mean": -1.008, "standard_error": 0.083, "cells": 128, "mean_from_the_stack_with_no_layer": -0.743}, "r2SCAN": {"vacuum_step_hafnia_less_silica_eV": -1.498, "slab_gap_eV": 4.071, "highest_filled_state_shares": {"O": 0.97, "Si": 0.01, "Hf": 0.0, "Sr": 0.02, "Eu": 0.0}, "lowest_empty_state_shares": {"O": 0.15, "Si": 0.0, "Hf": 0.85, "Sr": 0.0, "Eu": 0.0}, "threshold_shift_V": 0.083, "largest_force_left_eV_per_angstrom": 0.264, "dopants": {"Eu": {"effective_coordination_number": 5.96, "oxygen_bond_angstrom": 2.31, "share_of_its_oxygens_on_Si": 0.27, "share_of_its_oxygens_on_Hf": 0.73}, "Sr": {"effective_coordination_number": 5.2, "oxygen_bond_angstrom": 2.526, "share_of_its_oxygens_on_Si": 0.54, "share_of_its_oxygens_on_Hf": 0.58}}, "Si_O_Si_bridges": 42, "oxygens_on_one_Si": 12, "O_O_bonds": 0}, "structure_from_the_learned_potentials": {"cell_angstrom": [10.5, 10.5, 29.0], "elements": "O O O O O Si Si O Si Si Si O Si Si O O O Si O Si Si O O Si Si Si O O O O O Si O O O O O O O O Si O O O Si O O O O O O O O Si O O O Si Si O Si Si Si O Si O Si O O O O O Hf O O O Hf O Hf O O O O O O O Hf O O O Hf Hf O O O O Hf O O O O O O Hf Hf O Hf O Hf O O Hf O O Hf Hf O O Hf O Hf O Hf O Hf O Hf O O Hf O Hf O O Hf O O O O O O O Hf Hf O Sr Sr O Sr O O Sr O O Eu O O Sr Eu O Sr", "tags": "10101100000011110010110100110001001100111010000101011100101101001011011021122222121211221221222121211111111222211122211221121112221212122121121111111111111111111", "positions_angstrom": [[0.492, 6.04, 11.56], [6.463, 9.793, 5.209], [8.507, 6.35, 12.041], [7.145, 3.904, 5.589], [1.401, 4.099, 17.662], [9.347, 0.83, 8.962], [5.062, 9.721, 6.047], [4.737, 3.018, 6.133], [2.286, 0.317, 6.126], [1.471, 7.931, 7.395], [6.609, 5.971, 8.482], [3.157, 4.156, 7.863], [2.069, 5.887, 11.652], [9.629, 5.199, 11.749], [1.391, 8.266, 9.017], [4.217, 0.925, 11.062], [5.326, 6.929, 8.107], [5.747, 4.28, 6.324], [2.619, 7.349, 12.19], [3.699, 2.698, 7.322], [1.24, 9.697, 9.806], [6.733, 4.507, 12.268], [3.79, 0.089, 5.49], [6.384, 3.714, 13.644], [8.681, 3.822, 6.157], [6.807, 9.943, 8.476], [10.194, 10.164, 9.712], [5.566, 9.454, 13.429], [4.597, 8.189, 5.937], [6.177, 4.528, 7.875], [0.676, 4.201, 8.501], [3.474, 1.461, 9.764], [8.748, 3.639, 7.777], [8.982, 10.395, 5.269], [9.761, 4.186, 12.98], [6.66, 5.992, 10.104], [1.889, 9.407, 6.838], [8.011, 6.479, 7.761], [9.797, 2.199, 9.697], [7.736, 0.748, 8.925], [2.184, 4.152, 9.163], [4.516, 2.015, 8.541], [4.742, 3.792, 13.623], [9.978, 0.842, 7.486], [9.97, 1.032, 5.87], [5.452, 10.163, 7.586], [8.366, 7.775, 5.446], [2.467, 2.769, 9.991], [2.732, 6.909, 7.143], [1.492, 9.504, 11.406], [0.962, 0.732, 5.262], [0.308, 8.154, 13.443], [2.428, 0.216, 9.333], [1.699, 8.644, 12.752], [9.45, 2.54, 5.51], [2.49, 1.681, 7.0], [6.063, 7.107, 12.498], [7.912, 9.303, 5.788], [6.105, 8.034, 13.94], [6.492, 9.108, 9.763], [9.066, 6.73, 6.501], [6.959, 6.006, 11.696], [4.341, 6.862, 6.798], [4.889, 5.607, 5.893], [3.234, 4.157, 14.036], [9.337, 5.275, 5.82], [9.729, 3.677, 9.06], [7.676, 8.12, 14.495], [0.046, 7.358, 6.831], [2.563, 5.389, 10.185], [9.241, 4.601, 10.286], [7.828, 9.237, 7.421], [9.529, 9.373, 22.251], [1.357, 7.662, 17.814], [6.485, 7.578, 18.377], [0.142, 0.623, 21.972], [6.861, 7.622, 23.342], [5.709, 2.372, 23.782], [4.27, 2.371, 22.262], [2.901, 9.364, 23.724], [9.343, 9.345, 20.034], [0.457, 5.873, 23.787], [1.414, 5.88, 19.739], [5.71, 5.876, 23.782], [4.108, 0.542, 18.344], [9.344, 2.366, 20.008], [6.862, 4.123, 23.348], [2.9, 5.867, 23.735], [4.022, 9.253, 20.176], [0.143, 4.121, 21.975], [9.526, 2.373, 22.254], [2.716, 7.575, 19.505], [2.864, 0.621, 21.777], [5.39, 4.121, 21.966], [2.901, 2.363, 23.74], [6.638, 0.514, 18.006], [9.528, 5.873, 22.25], [10.358, 9.383, 16.032], [0.458, 2.37, 23.791], [7.093, 4.39, 14.961], [6.81, 2.216, 19.964], [6.591, 3.989, 18.222], [3.956, 7.938, 17.926], [5.325, 2.349, 18.515], [0.06, 2.416, 17.985], [4.04, 2.417, 20.167], [0.004, 9.255, 18.137], [5.391, 7.619, 21.956], [4.272, 5.869, 22.261], [2.867, 7.609, 21.776], [8.148, 2.376, 23.72], [5.348, 9.327, 18.633], [2.473, 9.509, 13.868], [3.909, 5.905, 20.096], [1.61, 7.618, 23.361], [1.608, 4.118, 23.367], [8.117, 4.123, 21.763], [1.696, 1.528, 16.978], [7.975, 7.756, 19.644], [8.117, 0.627, 21.762], [6.858, 0.623, 23.345], [8.839, 5.854, 19.958], [2.693, 0.708, 19.715], [8.148, 9.373, 23.712], [2.628, 4.251, 19.669], [1.509, 2.336, 19.564], [8.017, 0.602, 19.627], [2.865, 4.11, 21.783], [0.458, 9.37, 23.789], [4.274, 9.369, 22.253], [4.834, 2.312, 16.442], [1.61, 0.619, 23.363], [9.749, 2.357, 15.898], [0.145, 7.623, 21.967], [8.022, 3.915, 19.599], [5.71, 9.373, 23.775], [8.149, 5.876, 23.714], [1.539, 9.594, 19.433], [8.119, 7.62, 21.76], [6.796, 9.462, 20.056], [3.92, 3.947, 18.145], [5.388, 0.623, 21.96], [2.945, 3.078, 16.561], [9.57, 7.927, 14.957], [9.186, 7.762, 18.007], [7.355, 1.509, 15.9], [0.869, 0.836, 14.83], [2.563, 2.708, 14.47], [4.52, 1.084, 13.405], [5.193, 7.337, 15.066], [2.486, 4.834, 12.799], [2.901, 7.693, 15.726], [9.513, 0.603, 18.108], [6.722, 2.149, 13.684], [10.483, 5.896, 18.083], [3.194, 4.954, 15.457], [10.043, 6.189, 15.737], [5.544, 5.772, 16.954], [9.271, 4.267, 15.036], [9.265, 4.011, 17.961], [4.728, 8.91, 11.076]]}, "structure_after_r2SCAN": {"cell_angstrom": [10.5, 10.5, 29.0], "elements": "O O O O O Si Si O Si Si Si O Si Si O O O Si O Si Si O O Si Si Si O O O O O Si O O O O O O O O Si O O O Si O O O O O O O O Si O O O Si Si O Si Si Si O Si O Si O O O O O Hf O O O Hf O Hf O O O O O O O Hf O O O Hf Hf O O O O Hf O O O O O O Hf Hf O Hf O Hf O O Hf O O Hf Hf O O Hf O Hf O Hf O Hf O Hf O O Hf O Hf O O Hf O O O O O O O Hf Hf O Sr Sr O Sr O O Sr O O Eu O O Sr Eu O Sr", "tags": "10101100000011110010110100110001001100111010000101011100101101001011011021122222121211221221222121211111111222211122211221121112221212122121121111111111111111111", "positions_angstrom": [[0.403, 5.904, 11.507], [6.463, 9.793, 5.209], [8.439, 6.175, 12.213], [7.145, 3.904, 5.589], [1.057, 3.598, 17.237], [9.334, 0.844, 8.955], [5.062, 9.721, 6.047], [4.737, 3.018, 6.133], [2.286, 0.317, 6.126], [1.471, 7.931, 7.395], [6.609, 5.971, 8.482], [3.157, 4.156, 7.863], [1.989, 5.847, 11.495], [9.559, 5.033, 11.73], [1.381, 8.279, 9.008], [4.194, 0.893, 11.053], [5.326, 6.929, 8.107], [5.747, 4.28, 6.324], [2.567, 7.291, 12.006], [3.699, 2.698, 7.322], [1.227, 9.73, 9.75], [6.51, 4.413, 12.078], [3.79, 0.089, 5.49], [6.161, 3.681, 13.506], [8.681, 3.822, 6.157], [6.807, 9.943, 8.476], [10.172, 10.17, 9.703], [5.65, 9.47, 13.394], [4.597, 8.189, 5.937], [6.177, 4.528, 7.875], [0.676, 4.201, 8.501], [3.47, 1.469, 9.763], [8.748, 3.639, 7.777], [8.982, 10.395, 5.269], [9.667, 3.887, 12.82], [6.712, 6.043, 10.088], [1.889, 9.407, 6.838], [8.011, 6.479, 7.761], [9.803, 2.206, 9.694], [7.725, 0.759, 8.914], [2.177, 4.138, 9.131], [4.516, 2.015, 8.541], [4.545, 3.463, 13.358], [9.978, 0.842, 7.486], [9.97, 1.032, 5.87], [5.452, 10.163, 7.586], [8.366, 7.775, 5.446], [2.474, 2.786, 9.998], [2.732, 6.909, 7.143], [1.506, 9.559, 11.345], [0.962, 0.732, 5.262], [0.258, 8.046, 13.167], [2.407, 0.251, 9.283], [1.675, 8.56, 12.586], [9.45, 2.54, 5.51], [2.49, 1.681, 7.0], [5.994, 7.064, 12.438], [7.912, 9.303, 5.788], [5.98, 7.962, 13.87], [6.508, 9.103, 9.761], [9.066, 6.73, 6.501], [6.889, 5.931, 11.682], [4.341, 6.862, 6.798], [4.889, 5.607, 5.893], [3.036, 3.899, 13.748], [9.337, 5.275, 5.82], [9.721, 3.68, 9.048], [7.534, 8.091, 14.442], [0.046, 7.358, 6.831], [2.525, 5.442, 10.038], [9.134, 4.612, 10.224], [7.828, 9.237, 7.421], [9.219, 8.882, 21.744], [1.06, 7.208, 17.397], [6.183, 7.102, 17.942], [-0.168, 0.132, 21.465], [6.55, 7.131, 22.835], [5.399, 1.882, 23.274], [3.96, 1.88, 21.755], [2.591, 8.873, 23.217], [9.045, 8.866, 19.576], [0.147, 5.382, 23.28], [1.135, 5.394, 19.291], [5.4, 5.385, 23.274], [3.843, 0.04, 17.845], [9.04, 1.889, 19.506], [6.551, 3.632, 22.84], [2.59, 5.376, 23.228], [3.731, 8.786, 19.692], [-0.168, 3.63, 21.468], [9.216, 1.882, 21.747], [2.414, 7.09, 19.066], [2.554, 0.13, 21.269], [5.079, 3.63, 21.459], [2.591, 1.872, 23.233], [6.375, 0.001, 17.459], [9.218, 5.382, 21.743], [10.097, 8.92, 15.618], [0.147, 1.879, 23.284], [6.656, 4.667, 14.696], [6.516, 1.71, 19.409], [6.232, 3.563, 17.788], [3.652, 7.442, 17.523], [5.042, 1.858, 17.953], [-0.26, 1.901, 17.534], [3.776, 1.898, 19.666], [-0.285, 8.781, 17.709], [5.081, 7.128, 21.449], [3.962, 5.378, 21.754], [2.557, 7.118, 21.269], [7.838, 1.886, 23.212], [5.053, 8.841, 18.147], [2.47, 9.338, 13.739], [3.621, 5.409, 19.613], [1.299, 7.127, 22.854], [1.298, 3.627, 22.86], [7.807, 3.632, 21.255], [1.404, 1.058, 16.53], [7.67, 7.285, 19.168], [7.807, 0.136, 21.255], [6.548, 0.132, 22.838], [8.523, 5.358, 19.459], [2.434, 0.232, 19.22], [7.838, 8.882, 23.205], [2.312, 3.753, 19.21], [1.221, 1.836, 19.096], [7.707, 0.112, 19.126], [2.555, 3.62, 21.276], [0.148, 8.88, 23.282], [3.964, 8.878, 21.746], [4.403, 1.818, 15.942], [1.3, 0.128, 22.856], [9.464, 1.73, 15.518], [-0.165, 7.132, 21.46], [7.692, 3.425, 19.094], [5.399, 8.882, 23.268], [7.839, 5.386, 23.207], [1.251, 9.144, 18.975], [7.809, 7.13, 21.253], [6.497, 9.0, 19.554], [3.599, 3.429, 17.708], [5.077, 0.132, 21.453], [2.583, 2.657, 16.148], [9.392, 7.467, 14.495], [8.871, 7.33, 17.556], [7.48, 0.183, 15.285], [0.618, 0.478, 14.33], [2.269, 2.474, 14.055], [4.376, 0.942, 13.49], [4.959, 7.34, 14.922], [2.438, 4.754, 12.565], [2.584, 7.351, 15.39], [9.198, 0.091, 17.641], [6.872, 2.25, 13.807], [10.157, 5.422, 17.619], [2.985, 4.637, 15.188], [9.754, 5.732, 15.278], [5.143, 5.388, 16.611], [8.724, 3.686, 14.814], [8.911, 3.482, 17.433], [4.699, 8.913, 11.018]]}, "run_times": ["melt and quench of 2 cells with the learned potential PET-MAD, 64 runs (161 atoms): 1,931 to 5,747 s each on 4 vCPUs (AMD EPYC, Intel Xeon).", "r²SCAN relaxation in VASP, 128 runs (161 atoms): 1,063 to 5,224 s each on 16 vCPUs (AMD EPYC, Intel Xeon).", "HSE06 single point in VASP, 4 runs (161 atoms): 1,303 to 2,457 s each on 16 vCPUs (AMD EPYC, Intel Xeon)."]}